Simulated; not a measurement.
{"film": "amorphous Ga–Zn oxide (Ga:Zn = 1:2)", "defect": "one added H", "method": "Plane-wave PAW DFT in VASP 6.6.1, with the potentials In_d, Ga_d_GW, Zn, O and H, at 450 eV, in a periodic amorphous cell of about 72 metal atoms, made self-consistent at the one k-point (¼, ¼, ¼). Each run begins with a rough one in PBEsol, which in a charged cell gives a BRMIX warning, as it starts from neutral atoms. Every run is a single point at a structure that r²SCAN relaxed in our DFT code, in a cell that a learned potential had quenched. A defect's structure is a minimum from a search about one site. It needn't be the lowest there, nor its charge the stable one. The cell has one defect for about 100 O, and a uniform background cancels any charge. Its O are matched to the perfect film's by the least movement, which also names any vacant site, and a distance from the defect is from the nearest of that site and its H. r²SCAN and LAK are meta-GGAs, and HSE06 is a screened hybrid. A shift is a core electron's binding energy, as XPS sees it, less its element's mean in the perfect cell. An initial-state shift has no hole, and is that of the depth of r²SCAN's 1s level, for the metals too. A shift with the hole comes from the cost in total energy of taking an electron from one atom's O 1s, In 3d, Ga 2p or Zn 2p shell and out of the cell, while the valence electrons relax, without spin, and the atoms and the other core electrons are held. That cost less the 1s level's depth is set against its mean over eight O, or two atoms of that metal, drawn at random from the perfect cell, and the difference is added to the initial-state shift. A defect's cell is aligned with the perfect one on the levels of the half of the atoms that lie furthest from the defect. The atoms described are any hydroxyl's O, the nearest metal to any H on metal and, where electrons are trapped, the nearby metal or pair of metals whose spheres gain most s electrons in r²SCAN. Beside an H, those must also match the metals that hold the electrons in our DFT code. If that leaves no O or no metal, the most changed one is added, which is that within 4 Å whose 1s level the defect moves most, up or down. In, Ga and Zn count as bonded to O within 2.65, 2.35 and 2.5 Å, and to H within 2.45, 2.2 and 2.25, and H to O within 1.3.", "film's_making": "The film is modelled by 7 cubic, periodic and stoichiometric cells of 156 atoms, with no surface and no hydrogen of their own. A learned potential cooled each from a melt, at 30 K/ps from 1,900 to 700 K, at no pressure. Most compositions were cooled more slowly, but those like this one then tend to crystallise. 1 more of this film's cells was dropped for beginning to crystallise. r²SCAN relaxed the cells to zero pressure, though a cube keeps a shear stress of about 1 GPa, and aged them: it put a vacancy (neutral, and +2) or a proton at each O, or a hydride beside each metal atom, relaxed, undid that and relaxed again, and kept any form that was over 0.04 eV lower with no O–O or metal–metal bond. A wider search can still find lower ones. A sputtered or ALD film isn't made so, and its structure may differ.", "known_errors": "An initial-state shift can have the wrong sign beside a defect: in our first 450 or so defects, r²SCAN's hole added 0.4 to 1.0 eV at a hydroxyl, and took 0.3 to 1.0 eV from a metal with trapped electrons, 0.2 ± 0.1 from a hydride's metal and 0.1 ± 0.2 from an O beside a vacancy. Beside a charged defect that was alone, with no free carriers, the shifts would be roughly 0.2 eV higher for each positive charge and lower for each negative one, which can be 100% of them, and that isn't added. The few drawn atoms leave the zero of the shifts with a hole unsure by about 0.04 eV, or 8% of a shift of 0.5 eV. In five defects' cells, a cutoff of 600 eV or four k-points moved r²SCAN's shifts by at most 0.01 eV, or 2% of their mean size. Between gases, such shifts were within about 5% of those of PySCF with all electrons, though each metal had only two or three gases. No larger cell was tried, and no second code has repeated a film.", "lab_check": "Against hydroxyls' measured O 1s shifts in eight crystalline hydroxides and oxyhydroxides, r²SCAN's were 14% (0.16 eV) off on average, mostly too small, which passes our bar of 25%. LAK's and HSE06's were 12% off. In amorphous InGaZnO₄, ZnGa₂O₄ and ZnAl₂O₄, seven separations of O 1s from a metal's line, less the same in that metal's own oxide, were 92% (0.23 eV) off in r²SCAN, which misses that bar, though the sources themselves scatter by 0.1 to 0.3 eV. The shifts of metal–metal bonds in GaSe and InSe had the right sign and were 33% too small, but are too few for a test. No shift at a vacancy or a hydride was checked.", "series": "XPS shifts: added H atoms in amorphous Ga–Zn oxide (Ga:Zn = 1:2)", "cell": {"name": "cell 1, site 123", "atoms_with_no_defect": "Ga24 Zn48 O84", "side_Å": 12.56, "film's_density_g/cm³": 5.14}, "charge": "+1", "hydrogen_is": "a hydroxyl", "atoms_within_4_Å_of_the_defect_or_described_below,_by_their_numbers_in_this_cell,_xyz_in_Å": "H 156: 0.00 0.00 0.00; O 86: 0.33 0.72 -0.56; O 93: -1.40 -1.87 -0.11; Zn 66: 1.03 -0.61 -2.18; Zn 37: -0.13 2.33 1.02; Zn 61: 2.21 1.55 -0.37; O 102: -1.58 1.28 1.94; Zn 59: -2.21 -0.94 -1.61; O 116: 1.61 -2.15 -1.12; O 123: -0.64 -1.62 -2.56; Zn 69: 2.80 -1.42 0.30; Ga 15: -0.16 -2.92 -1.22; O 147: -0.88 -1.51 2.76; O 129: -3.06 0.61 -0.98; Zn 65: -1.97 2.10 -1.56; Ga 3: -2.16 -2.05 1.55; O 79: 1.89 2.55 1.26; Zn 32: -3.27 0.62 0.98; O 92: 3.56 0.20 -0.38; O 128: -1.75 3.24 0.12; O 126: 2.23 -2.18 2.03; Ga 13: 0.88 -1.67 3.21; Ga 17: -1.21 0.38 3.54; O 81: 0.78 0.16 3.70; O 80: -0.61 3.00 -2.48; O 115: 1.56 0.45 -3.61", "about_this_form": ["The film doesn't go back once this defect is undone, so its changes include a lasting rearrangement."], "atoms": [{"line": "O 1s of atom 86", "is": "a hydroxyl's O", "neighbours_(and_how_many_O_each_metal_has)": "Zn at 2.06 Å (4 O), Zn at 2.21 Å (4 O), Zn at 2.30 Å (5 O); H at 0.973 Å", "from_the_defect_Å": 0.97, "in_the_perfect_film": "Zn at 1.93 Å (4 O), Zn at 2.01 Å (4 O), Zn at 2.03 Å (4 O), Zn at 2.27 Å (4 O)", "moved_from_there_Å": 0.05, "initial-state_shift_in_r²SCAN_eV": 0.62, "of_which_the_change_from_the_perfect_film_eV": 0.97, "shift_with_the_hole_eV": {"r²SCAN": 1.02, "LAK": 1.16, "HSE06": 1.05}}, {"line": "Ga 2p of atom 15", "is": "the most changed metal within 4 Å", "neighbours": "O at 1.91, 1.93, 1.93, 1.96 and 1.97 Å; nearest metal Zn at 2.77 Å", "from_the_defect_Å": 3.17, "in_the_perfect_film": "O at 1.89, 1.90, 1.91, 1.96 and 2.12 Å; nearest metal Zn at 2.83 Å", "moved_from_there_Å": 0.04, "initial-state_shift_in_r²SCAN_eV": -0.14, "of_which_the_change_from_the_perfect_film_eV": -0.28, "shift_with_the_hole_eV": {"r²SCAN": -0.13, "LAK": -0.11, "HSE06": -0.14}}], "other_atoms_within_4_Å": {"columns": "the atom (and its neighbours), its distance from the defect in Å, its initial-state shift in r²SCAN, and the change in that from the perfect film, in eV", "rows": ["O 93 (Ga2Zn, was Ga2Zn2) 2.34 -0.50 -0.35", "Zn 66 (4 O) 2.49 0.13 -0.14", "Zn 37 (5 O, was 4 O) 2.55 0.46 0.17", "Zn 61 (4 O) 2.72 -0.24 0.16", "O 102 (GaZn3) 2.81 -0.07 0.00", "Zn 59 (4 O) 2.89 0.12 0.16", "O 116 (GaZn3) 2.91 0.15 -0.03", "O 123 (GaZn3) 3.09 -0.29 -0.01", "Zn 69 (4 O) 3.15 0.05 -0.10", "O 147 (Ga3) 3.26 -0.04 -0.13", "O 129 (Zn4) 3.27 0.41 0.29", "Zn 65 (4 O) 3.27 0.14 0.17", "Ga 3 (4 O) 3.35 -0.42 -0.18", "O 79 (Zn4) 3.42 -0.09 0.11", "Zn 32 (4 O) 3.47 -0.14 -0.04", "O 92 (Zn4) 3.59 0.22 0.03", "O 128 (GaZn3) 3.69 0.35 0.12", "O 126 (GaZn3) 3.72 0.95 -0.09", "Ga 13 (4 O) 3.72 0.14 -0.12", "Ga 17 (5 O) 3.76 0.03 -0.08", "O 81 (Ga3) 3.79 0.38 -0.05", "O 80 (Zn3) 3.95 -0.52 0.12", "O 115 (Zn4) 3.96 -0.21 -0.04"]}, "initial-state_shifts_in_r²SCAN_of_the_cell's_83_O_other_than_a_hydroxyl's": {"mean_change_from_the_perfect_film_of_the_13_within_4_Å_eV": 0.0, "greatest_eV": {"here": 0.98, "at_the_same_sites_in_the_perfect_film": 1.04}, "number_over_+0.8_eV": {"here": 4, "at_the_same_sites_in_the_perfect_film": 3}}, "rough_addition_to_the_shifts_beside_the_defect_if_it_were_alone,_with_no_background_or_free_carriers,_as_a_point_charge_in_the_film's_calculated_static_permittivity_eV": 0.25, "mean_seconds_for_one_hole_on_16_vCPUs,_with_the_last_two_starting_from_r²SCAN's_orbitals": {"the start in PBEsol": 226, "r²SCAN": 318, "LAK": 318, "HSE06": 2460}, "run_times": ["r²SCAN ground state, with core levels and field gradients, in VASP, 2 runs (156 to 157 atoms): 294 to 458 s each on 16 vCPUs (AMD EPYC, Intel Xeon).", "single points with a core hole in r²SCAN, then LAK, then HSE06, in VASP, 2 runs (157 atoms): 3,012 to 3,637 s each on 16 vCPUs (AMD EPYC).", "LAK ground state, with core levels and field gradients, in VASP (157 atoms): 547 s on 16 vCPUs (AMD EPYC).", "HSE06 ground state, with core levels and field gradients, in VASP (157 atoms): 2,031 s on 16 vCPUs (AMD EPYC)."]}